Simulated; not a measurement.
{"formula": "ZrO2", "space_group": "P4_2/nmc", "property": "phonon-limited carrier mobility", "of": {"carriers": "electrons"}, "method": {"name": "Iterated Boltzmann equation with all phonons and electron–phonon matrix elements in PBEsol at the structure given, dipoles and quadrupoles included, on bands that our own script fitted to HSE06's, without spin–orbit coupling", "program": "ABINIT 10.8.3, and our DFT code for HSE06's bands", "known_error": "It leaves out defects and polarons, and in our tests on oxides of early transition metals, for KTaO₃'s and anatase's electrons, it gave five and eight times the measured mobilities."}, "notes": ["The conductivity mass is the harmonic mean over three axes.", "In an oxide whose conduction band is made of d states, as this one's may be, the electrons drag a distortion of the lattice along. This calculation leaves that out, and gave two such oxides five and eight times their measured mobilities.", "Values without an axis are means over directions.", "The acoustic phonons' share is that of the resistivity's mean over directions, on the coarser mesh of wavevectors.", "The remaining notes are on the crystal's structure and ground state.", "The gap in r²SCAN is typically 20 to 30% too narrow, by our tests."], "caution": "Some of these results are doubtful; see the notes after them.", "values": {"drift_mobility_300K_cm2_per_V_s": 34, "drift_mobility_by_axis_300K_cm2_per_V_s": {"a": 41, "c": 19}, "weighted_mobility_300K_cm2_per_V_s": 31, "diffusion_coefficient_300K_cm2_per_s": 0.88, "momentum_relaxation_time_300K_fs": 16, "acoustic_branches_share_of_resistance_to_nearest_5_percent": 5, "conductivity_mass_300K_in_electron_masses": 0.86, "conductivity_mass_by_axis_300K_in_electron_masses": {"a": 0.66, "c": 2.1}, "density_of_states_mass_of_all_valleys_300K_in_electron_masses": 0.94, "effective_density_of_states_300K_1e19_per_cm3": 2.3, "modelled_seebeck_coefficient_at_1e18_per_cm3_300K_microvolt_per_K": -440, "modelled_highest_power_factor_300K_microwatt_per_cm_K2": 3.6, "electronic_permittivity": 4.8, "static_permittivity": 68.5, "highest_phonon_energy_meV": 95}, "structure": {"origin_choice": 2, "cell": {"a": 3.601, "c": 5.228}, "sites": [["Zr", "2a", 0.75, 0.25, 0.75], ["O", "4d", 0.25, 0.25, 0.0532]], "relaxed_in": "r²SCAN", "starting_structure": "a calculated one from the Materials Project"}, "ground_state": {"method": "r²SCAN", "program": "our DFT code", "energy_above_hull_meV_per_atom": 27, "magnetic_order": "none"}, "notes_on_the_results": {"notes": ["The electrons lie in one valley at Γ. The band's next minimum is 0.40 eV further from the gap, in four valleys near k = (0.48, 0, 0) in the cell's reciprocal vectors. The valleys' places and number are PBEsol's.", "The permittivities are PBEsol's, with its gap widened by 1.72 eV, as much as HSE06 widens it between PBEsol's edges. 1/ε∞ − 1/ε₀, together with the polar phonons' energy, sets how strongly those of long wavelength scatter. At shorter wavelengths the scattering keeps more of PBEsol's own screening.", "The Seebeck coefficient and the power factor are from a model with these carriers alone, in which the conductivity is a power of the energy, fitted to the Boltzmann equation's solution. The power factor is the highest within the doping that the model covers, at about 3 × 10¹⁹ per cm³. The model leaves out scattering by dopants, screening by their carriers, and phonon drag. In our tests on 19 samples of seven crystals, within the doping that it covers, it gave 0.3 to 1.4 times the measured Seebeck coefficients, and typically 0.8 times. It gave 1.2 to 6 times four measured power factors. Whether a crystal with so wide a gap can be doped that far isn't calculated. With a third as many wavevectors the power factor is 13% higher.", "With PBEsol's own bands (conductivity mass 0.83 mₑ) and electronic permittivity (5.6), the mobility would be about the same. With a third as many wavevectors for the carriers, the mobility is 16% higher, so a finer mesh would probably lower it further. That is for the mean. The coarser mesh gives 48 in the basal plane and 22 along c.", "So large a static permittivity rests on soft harmonic phonons, in a functional that didn't relax the structure, and may be far off. Seven such crystals got 0.5 to 4.7 times their measured values, and typically 1.2 times.", "The remaining notes are on the crystal's structure and ground state.", "The crystal lies 27 meV per atom above another structure of this formula, a measured one (COD 2300296) in space group P2_1/c."]}, "run_times": {"this_property": ["ABINIT, PBEsol search for band valleys with its ground state (6 atoms): 2.3 min on 32 vCPUs (AMD EPYC).", "ABINIT, PBEsol DFPT electron–phonon coupling with its ground state and iterative Boltzmann mobilities (6 atoms, 75-point q-mesh, k-meshes up to 52×52×20 near the band edge): 34 min on 60 vCPUs (AMD EPYC)."]}}